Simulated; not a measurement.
{"series": "Wet etching by water, with no further water molecules: M(OH)₂(H₂O)–PH₂", "what_changes": "the element M", "about": "These values are gathered from the members' own records, and the series may have further members that aren't given here. A pair of members is compared in the methods that have both. The methods disagree on it if two put it in opposite orders, each by more than any stated margin, and it's otherwise too close to tell if one is within that margin. Signs are counted likewise. A percentage is null where the mean size is within the margin. Agreement between methods doesn't show that they're right.", "quantities": [{"quantity": "the free-energy barrier at 25 °C, in kJ/mol, as the largest rise from the separate reactants, their complex or an intermediate", "methods_and_checks": ["Each cluster is a free molecule, whose name gives the bond that breaks after a dash, or as atoms 1 and 2 of its SMILES, and one step's rate isn't a film's etch rate. The functionals' values are def2-TZVPD single points by PySCF 2.15.1, in SMD water unless another continuum is named, on B3LYP-D4's structures, which a learned potential proposed, and with B3LYP-D4's vibrations. Any CCSD(T) is Psi4 1.11's DLPNO, with MP2's correction to the basis limit and ωB97M-V's solvation. The separate reactants are the cluster alone, and the etchant with its waters, each at 1 mol/L but for water, which is pure. Every method's barrier is along the path whose top is the lowest found by ωB97M-V, though it may start from a minimum beside that path, and every method's highest free energy is on that same path, which needn't be the lowest by the other methods. These calculations missed their check against measurements. ωB97M-V's barriers are 13 kJ/mol (17%) off on average for molecules in water, and order 49 of 53 clearly different pairs rightly, but its differences are about as far off as the measured ones are large. Against films' etch rates it's 27 kJ/mol (30%) off for Si, Ge and their compounds, and 44 (54%) too low for metals' oxides. It orders only 24 of 35 clear pairs of films rightly, and wrongly makes nitride faster than silica in dilute HF, and Ge slower than Si in H₂O₂.", "A metal starts with at most four neighbours here, fewer than it has in many solids, and so may react far more easily than its film. Its levels include its uptake of water, which is taken to be fast, so they aren't like for like with a nonmetal's. It can take up only the case's own few waters, which it shares with any second metal, so it may still have too few."], "members": [{"member": "Ga(OH)₂(H₂O)–PH₂", "note": "Hydrolysis.", "ωB97M-V": 87.4, "PBE0-D3(BJ)": 69.3, "r²SCAN-D4": 64.3, "LC-ωPBE-D3(BJ)": 74.0, "CCSD(T)": 92.4, "ωB97M-V in C-PCM": 85.2}, {"member": "In(OH)₂(H₂O)–PH₂", "note": "Hydrolysis.", "ωB97M-V": 109.8, "PBE0-D3(BJ)": 91.9, "r²SCAN-D4": 87.0, "LC-ωPBE-D3(BJ)": 94.0, "CCSD(T)": 113.5, "ωB97M-V in C-PCM": 106.4}], "agreement": {"margin": 4.0, "all methods": {"on_each_member's_sign": {"agree": 2, "disagree": 0}, "on_each_pair's_order": {"agree": 1, "disagree": 0}}, "PBE0-D3(BJ) against ωB97M-V": {"on_each_member's_sign": {"agree": 2, "disagree": 0}, "on_each_pair's_order": {"agree": 1, "disagree": 0}, "mean_difference": -18.0, "mean_absolute_difference_as_percent_of_the_mean_size": 18.3, "mean_absolute_difference_in_changes_between_members_as_percent_of_their_mean_size": 0.9}, "r²SCAN-D4 against ωB97M-V": {"on_each_member's_sign": {"agree": 2, "disagree": 0}, "on_each_pair's_order": {"agree": 1, "disagree": 0}, "mean_difference": -23.0, "mean_absolute_difference_as_percent_of_the_mean_size": 23.3, "mean_absolute_difference_in_changes_between_members_as_percent_of_their_mean_size": 1.3}, "LC-ωPBE-D3(BJ) against ωB97M-V": {"on_each_member's_sign": {"agree": 2, "disagree": 0}, "on_each_pair's_order": {"agree": 1, "disagree": 0}, "mean_difference": -14.6, "mean_absolute_difference_as_percent_of_the_mean_size": 14.8, "mean_absolute_difference_in_changes_between_members_as_percent_of_their_mean_size": 10.7}, "CCSD(T) against ωB97M-V": {"on_each_member's_sign": {"agree": 2, "disagree": 0}, "on_each_pair's_order": {"agree": 1, "disagree": 0}, "mean_difference": 4.35, "mean_absolute_difference_as_percent_of_the_mean_size": 4.4, "mean_absolute_difference_in_changes_between_members_as_percent_of_their_mean_size": 5.8}, "ωB97M-V in C-PCM against ωB97M-V": {"on_each_member's_sign": {"agree": 2, "disagree": 0}, "on_each_pair's_order": {"agree": 1, "disagree": 0}, "mean_difference": -2.8, "mean_absolute_difference_as_percent_of_the_mean_size": 2.8, "mean_absolute_difference_in_changes_between_members_as_percent_of_their_mean_size": 5.4}}}, {"quantity": "the path's highest free energy above the separate reactants at 25 °C, in kJ/mol", "methods_and_checks": ["Each cluster is a free molecule, whose name gives the bond that breaks after a dash, or as atoms 1 and 2 of its SMILES, and one step's rate isn't a film's etch rate. The functionals' values are def2-TZVPD single points by PySCF 2.15.1, in SMD water unless another continuum is named, on B3LYP-D4's structures, which a learned potential proposed, and with B3LYP-D4's vibrations. Any CCSD(T) is Psi4 1.11's DLPNO, with MP2's correction to the basis limit and ωB97M-V's solvation. The separate reactants are the cluster alone, and the etchant with its waters, each at 1 mol/L but for water, which is pure. Every method's barrier is along the path whose top is the lowest found by ωB97M-V, though it may start from a minimum beside that path, and every method's highest free energy is on that same path, which needn't be the lowest by the other methods. These calculations missed their check against measurements. ωB97M-V's barriers are 13 kJ/mol (17%) off on average for molecules in water, and order 49 of 53 clearly different pairs rightly, but its differences are about as far off as the measured ones are large. Against films' etch rates it's 27 kJ/mol (30%) off for Si, Ge and their compounds, and 44 (54%) too low for metals' oxides. It orders only 24 of 35 clear pairs of films rightly, and wrongly makes nitride faster than silica in dilute HF, and Ge slower than Si in H₂O₂.", "A metal starts with at most four neighbours here, fewer than it has in many solids, and so may react far more easily than its film. Its levels include its uptake of water, which is taken to be fast, so they aren't like for like with a nonmetal's. It can take up only the case's own few waters, which it shares with any second metal, so it may still have too few."], "members": [{"member": "Ga(OH)₂(H₂O)–PH₂", "ωB97M-V": 87.4, "PBE0-D3(BJ)": 69.1, "r²SCAN-D4": 62.3, "LC-ωPBE-D3(BJ)": 74.0, "CCSD(T)": 92.4, "ωB97M-V in C-PCM": 82.3}, {"member": "In(OH)₂(H₂O)–PH₂", "ωB97M-V": 109.8, "PBE0-D3(BJ)": 91.9, "r²SCAN-D4": 85.5, "LC-ωPBE-D3(BJ)": 94.0, "CCSD(T)": 113.5, "ωB97M-V in C-PCM": 104.9}], "agreement": {"margin": 4.0, "all methods": {"on_each_member's_sign": {"agree": 2, "disagree": 0}, "on_each_pair's_order": {"agree": 1, "disagree": 0}}, "PBE0-D3(BJ) against ωB97M-V": {"on_each_member's_sign": {"agree": 2, "disagree": 0}, "on_each_pair's_order": {"agree": 1, "disagree": 0}, "mean_difference": -18.1, "mean_absolute_difference_as_percent_of_the_mean_size": 18.4, "mean_absolute_difference_in_changes_between_members_as_percent_of_their_mean_size": 1.8}, "r²SCAN-D4 against ωB97M-V": {"on_each_member's_sign": {"agree": 2, "disagree": 0}, "on_each_pair's_order": {"agree": 1, "disagree": 0}, "mean_difference": -24.7, "mean_absolute_difference_as_percent_of_the_mean_size": 25.1, "mean_absolute_difference_in_changes_between_members_as_percent_of_their_mean_size": 3.6}, "LC-ωPBE-D3(BJ) against ωB97M-V": {"on_each_member's_sign": {"agree": 2, "disagree": 0}, "on_each_pair's_order": {"agree": 1, "disagree": 0}, "mean_difference": -14.6, "mean_absolute_difference_as_percent_of_the_mean_size": 14.8, "mean_absolute_difference_in_changes_between_members_as_percent_of_their_mean_size": 10.7}, "CCSD(T) against ωB97M-V": {"on_each_member's_sign": {"agree": 2, "disagree": 0}, "on_each_pair's_order": {"agree": 1, "disagree": 0}, "mean_difference": 4.35, "mean_absolute_difference_as_percent_of_the_mean_size": 4.4, "mean_absolute_difference_in_changes_between_members_as_percent_of_their_mean_size": 5.8}, "ωB97M-V in C-PCM against ωB97M-V": {"on_each_member's_sign": {"agree": 2, "disagree": 0}, "on_each_pair's_order": {"agree": 1, "disagree": 0}, "mean_difference": -5.0, "mean_absolute_difference_as_percent_of_the_mean_size": 5.1, "mean_absolute_difference_in_changes_between_members_as_percent_of_their_mean_size": 0.9}}}, {"quantity": "the free energy of the whole reaction with the neutral reagent, between separate molecules with no explicit water at 25 °C, in kJ/mol", "methods_and_checks": ["Each cluster is a free molecule, whose name gives the bond that breaks after a dash, or as atoms 1 and 2 of its SMILES, and one step's rate isn't a film's etch rate. The functionals' values are def2-TZVPD single points by PySCF 2.15.1, in SMD water unless another continuum is named, on B3LYP-D4's structures, which a learned potential proposed, and with B3LYP-D4's vibrations. Any CCSD(T) is Psi4 1.11's DLPNO, with MP2's correction to the basis limit and ωB97M-V's solvation. The separate reactants are the cluster alone, and the etchant with its waters, each at 1 mol/L but for water, which is pure.", "Against eight measured equilibria, ωB97M-V's net reactions are 28 kJ/mol (109%) too favourable for the four in which HF replaces a borate's OH, and 6 (47%) off on average for the rest."], "members": [{"member": "Ga(OH)₂(H₂O)–PH₂", "ωB97M-V": -19.5, "PBE0-D3(BJ)": -9.1, "r²SCAN-D4": -17.5, "LC-ωPBE-D3(BJ)": -17.4, "CCSD(T)": -17.9, "ωB97M-V in C-PCM": -21.0}, {"member": "In(OH)₂(H₂O)–PH₂", "ωB97M-V": 22.1, "PBE0-D3(BJ)": 33.1, "r²SCAN-D4": 24.9, "LC-ωPBE-D3(BJ)": 20.2, "CCSD(T)": 21.9, "ωB97M-V in C-PCM": 24.3}], "agreement": {"margin": 4.0, "all methods": {"on_each_member's_sign": {"agree": 2, "disagree": 0}, "on_each_pair's_order": {"agree": 1, "disagree": 0}}, "PBE0-D3(BJ) against ωB97M-V": {"on_each_member's_sign": {"agree": 2, "disagree": 0}, "on_each_pair's_order": {"agree": 1, "disagree": 0}, "mean_difference": 10.7, "mean_absolute_difference_as_percent_of_the_mean_size": 51.4, "mean_absolute_difference_in_changes_between_members_as_percent_of_their_mean_size": 1.4}, "r²SCAN-D4 against ωB97M-V": {"on_each_member's_sign": {"agree": 2, "disagree": 0}, "on_each_pair's_order": {"agree": 1, "disagree": 0}, "mean_difference": 2.4, "mean_absolute_difference_as_percent_of_the_mean_size": 11.5, "mean_absolute_difference_in_changes_between_members_as_percent_of_their_mean_size": 1.9}, "LC-ωPBE-D3(BJ) against ωB97M-V": {"on_each_member's_sign": {"agree": 2, "disagree": 0}, "on_each_pair's_order": {"agree": 1, "disagree": 0}, "mean_difference": 0.1, "mean_absolute_difference_as_percent_of_the_mean_size": 9.6, "mean_absolute_difference_in_changes_between_members_as_percent_of_their_mean_size": 9.6}, "CCSD(T) against ωB97M-V": {"on_each_member's_sign": {"agree": 2, "disagree": 0}, "on_each_pair's_order": {"agree": 1, "disagree": 0}, "mean_difference": 0.7, "mean_absolute_difference_as_percent_of_the_mean_size": 4.3, "mean_absolute_difference_in_changes_between_members_as_percent_of_their_mean_size": 4.3}, "ωB97M-V in C-PCM against ωB97M-V": {"on_each_member's_sign": {"agree": 2, "disagree": 0}, "on_each_pair's_order": {"agree": 1, "disagree": 0}, "mean_difference": 0.35, "mean_absolute_difference_as_percent_of_the_mean_size": 8.9, "mean_absolute_difference_in_changes_between_members_as_percent_of_their_mean_size": 8.9}}}]}